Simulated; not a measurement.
{"formula": "CaPd6Si4", "space_group": "P-6m2", "property": "Bader charges", "method": {"name": "r²SCAN, with Bader's analysis of the density", "program": "our DFT code", "known_error": "In our tests on over 100 crystals, our DFT code's and VASP's mean charges of an element differed by 0.01 e in the median, and by about 0.3 e at most, in perchlorates, where our DFT code's match a calculation with all the electrons."}, "notes": ["Sites are numbered by element in the order of the structure's list, and are given only where an element's atoms differ by 0.05 e or more.", "A Bader charge is not an oxidation state: in a salt it's usually smaller, and in an alloy it also counts how the atoms share the space.", "Our own script averages the atoms' charges, and gives any maximum of the density on a bond between two like atoms of a non-metal or metalloid to those atoms.", "Electrons between the atoms, as in an electride, count as an atom's unless the density has a maximum there."], "values": {"mean_charges_e": {"Ca": 1.4, "Pd": -0.56, "Si": 0.5}, "charges_of_unlike_sites_e": {"Pd1": -0.49, "Pd2": -0.64, "Si1": 0.69, "Si2": 0.43}, "mean_basin_volumes_Å3": {"Ca": 12.6, "Pd": 17.3, "Si": 13.0}}, "structure": {"cell": {"a": 7.125, "c": 3.837}, "sites": [["Ca", "1a", 0, 0, 0], ["Pd", "3j", 0.5341, 0.4659, 0], ["Pd", "3k", 0.1992, 0.8008, 0.5], ["Si", "1c", "1/3", "2/3", 0], ["Si", "3k", 0.8068, 0.1932, 0.5]], "relaxed_in": "r²SCAN", "starting_structure": "a calculated one from the Alexandria database"}, "ground_state": {"method": "r²SCAN", "program": "our DFT code", "energy_above_hull_meV_per_atom": 0, "magnetic_order": "none"}, "run_times": {"this_property": ["Our DFT code, r²SCAN single point with Bader charges (11 atoms, 637 k-points): 44 s on 4 vCPUs (AMD EPYC)."]}}